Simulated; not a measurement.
{"formula": "HfGa12", "space_group": "Im-3", "property": "orbital make-up of the electronic states", "method": {"name": "r²SCAN, with Löwdin's projections of the states", "program": "our DFT code", "known_error": "In our tests on 61 crystals, our DFT code and VASP agreed within 0.05 eV on a centre and 1 point on a share nine times in ten, but another choice of orbitals often changes a share by 10 to 60% of itself, and typically moves a centre by 0.1 eV, or by 0.3 for an early metal's d and 0.7 for a metal's p."}, "notes": ["Our DFT code projects the states on free atoms' orbitals, made orthogonal by Löwdin's method, and our own script averages over energy, so counts and shares are approximate.", "A shell's centre is the mean energy of the middle 80% of its filled states, over all its element's atoms, and its marks are the means around their 10% and 90% points. Its count includes its share of the bonds, so a formally empty shell has one too.", "Energies are from the Fermi level, and states are counted down to −17 eV. A shell may have gaps between its marks, so its centre is a mean and needn't be a level. Weight in a distant band can pull a mark far out, and the centre too.", "Densities of states are of both spins, and are converged to about 5%, except beside narrow peaks and in dips. Those at the Fermi level are averaged over about 0.1 eV, so beside a steep edge they take in its tail.", "The rest of the states lies in shells that aren't named, such as most elements' outer s, or in no orbital, as between the atoms. Most metals' empty p shells aren't projected on, so their neighbours' counts and shares take in part of that weight.", "These states are calculated without spin–orbit coupling, which would split Hf 5d."], "structure": {"cell": {"a": 7.726}, "sites": [["Hf", "2a", 0, 0, 0], ["Ga", "24g", 0, 0.1915, 0.3155]], "relaxed_in": "r²SCAN", "starting_structure": "a calculated one from the Open Quantum Materials Database"}, "values": {"filled_shells": {"Hf 5d": {"electrons_per_atom": 3.4, "centre_eV": -2.51, "lower_mark_eV": -6.4, "upper_mark_eV": -0.3}, "Ga 4s": {"electrons_per_atom": 1.1, "centre_eV": -5.62, "lower_mark_eV": -10.0, "upper_mark_eV": -1.4}, "Ga 4p": {"electrons_per_atom": 1.9, "centre_eV": -3.97, "lower_mark_eV": -9.1, "upper_mark_eV": -0.6}}, "states_at_the_fermi_level_per_eV_per_atom": 0.5, "mean_states_per_eV_per_atom_in_ranges_from_the_fermi_level": {"−1.5 to 0 eV": 0.45, "−0.3 to 0 eV": 0.47, "0 to 0.3 eV": 0.38, "0 to 1.5 eV": 0.36}, "shares_at_the_fermi_level_percent": {"Ga 4p": 64, "Hf 5d": 18, "Ga 4s": 15, "the rest": 3}, "states_at_the_fermi_level_per_eV_per_atom_of_its_element": {"Hf 5d": 1.2, "Ga 4s": 0.08, "Ga 4p": 0.35}}, "ground_state": {"method": "r²SCAN", "program": "our DFT code", "energy_above_hull_meV_per_atom": 101, "magnetic_order": "none"}, "notes_on_the_results": {"notes": ["Within 1.5 eV of the Fermi level the density of states, per eV and atom and averaged over about 0.1 eV, is highest (0.51) at −1.10 eV. Within 1.5 eV of the Fermi level it is lowest (0.25) at +0.60 eV."]}, "run_times": {"this_property": ["Our DFT code, r²SCAN single point with density of states (13 atoms, 7×7×7 k-mesh, 12×12×12 k-mesh for the density of states): 33 s on 16 vCPUs (Intel Xeon)."]}}